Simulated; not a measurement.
{"formula": "Mg4AuBi", "space_group": "Pmc2_1", "property": "band gap", "method": {"name": "HSE06, without phonons or spin–orbit coupling, but for the values that name the coupling", "program": "dft", "known_error": "In our tests HSE06 closed several narrow gaps, of up to 0.3 eV, and an optical one of 0.75 eV. A zero can also be false where the real crystal has a lower symmetry."}, "caution": "The crystal's structure or ground state is in some doubt; see the notes after the results.", "values": {"band_gap_eV": 0.0, "band_gap_with_spin_orbit_eV": 0.0}, "structure": {"cell": {"a": 4.295, "b": 8.856, "c": 7.098}, "sites": [["Mg", "2a", 0, 0.1252, 0], ["Mg", "2a", 0, 0.3256, 0.4149], ["Mg", "2b", 0.5, 0.2192, 0.7066], ["Mg", "2b", 0.5, 0.4352, 0.0783], ["Au", "2a", 0, 0.3906, 0.7927], ["Bi", "2b", 0.5, 0.1093, 0.3038]], "relaxed_in": "r²SCAN", "starting_structure": "a calculated one, made by putting other elements into a structure from the Materials Project or the Crystallography Open Database and relaxing it with the learned potential PET-OMat"}, "ground_state": {"method": "r²SCAN", "program": "dft", "energy_above_hull_meV_per_atom": 48, "band_gap_eV": 0.0, "band_gap_with_spin_orbit_eV": 0.0, "magnetic_order": "none"}, "notes_on_the_results": {"notes": ["When HSE06 is made self-consistent with spin–orbit coupling, there is still no gap.", "The remaining notes are on the crystal's structure and ground state.", "Another structure of this formula, one from Alexandria in space group P4/mmm, lies 28 meV per atom below the crystal."]}, "run_times": {"this_property": ["HSE06 single point with band energies (12 atoms, 72 k-points, bands at 6 k-points): 45 s on 16 vCPUs (Intel Xeon 6975P-C).", "r²SCAN+SOC single point with band energies (12 atoms, 108 k-points, with a search for the band edges over many further k-points): 49 s on 16 vCPUs (AMD EPYC).", "HSE06+SOC single point with band energies (12 atoms, 72 k-points, bands at 3 k-points): 4.5 min on 32 vCPUs (Intel Xeon).", "Together these used 2.8 vCPU-hours."]}}